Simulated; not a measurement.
{"formula": "PuNBr", "space_group": "P4/nmm", "property": "magnetic ordering temperature, exchange couplings and magnons", "method": {"name": "r²SCAN linear response, with a classical Monte Carlo", "program": "The DFT code and UppASD 6.0.2", "known_error": "Our tests had too few crystals with such spins to give its error."}, "notes": ["The spins are turned slightly, with all the electrons free to relax, and the energy is mapped on E = −Σ J e·e over pairs of unit vectors, so a positive J favours parallel spins.", "The response is on a k-mesh of 72 points, with 252 empty bands and a smearing of 0.05 eV.", "The Curie–Weiss temperature is much rougher than an ordering temperature, and can have the wrong sign where couplings compete.", "With the same couplings, quantum spins S would have mean-field and Curie–Weiss temperatures (S + 1)/S times as large as these classical ones.", "The remaining notes are on the crystal's structure and ground state.", "A partly filled 5f shell has several states in r²SCAN, and a calculation can end in one that is up to 0.1 eV per atom above the lowest, with another gap and another ranking of the magnetic orders.", "r²SCAN puts the filled 5f levels of plutonium too high and the empty ones too low, so the real gap may be much wider than r²SCAN's, as it was by 1.5 to 2 eV in our tests of three dioxides.", "The ground state's two gaps alone don't show whether spin–orbit coupling has inverted the bands.", "r²SCAN+rVV10 can choose the wrong magnetic order, or give one to a crystal that really has none."], "caution": "Some of these results are doubtful; see the notes after them.", "values": {"curie_temperature_K": null}, "structure": {"origin_choice": 2, "cell": {"a": 3.886, "c": 7.967}, "sites": [["Pu", "2c", 0.25, 0.25, 0.1424], ["N", "2a", 0.75, 0.25, 0], ["Br", "2c", 0.25, 0.25, 0.6537]], "relaxed_in": "r²SCAN+rVV10", "starting_structure": "a calculated one from the Alexandria database"}, "ground_state": {"method": "r²SCAN+rVV10", "program": "dft", "energy_above_hull_meV_per_atom": 0, "magnetic_order": "ferromagnetic"}, "notes_on_the_results": {"notes": ["Because of the f moments of Pu, none of the figures below is given as a value.", "In this calculation it is an insulator, with a gap of 0.14 eV. That is judged on a k-mesh, between whose points so narrow a gap may close. Its spins are Pu 4.00 μB, with what they induce around them. The moment on N (0.28 μB) counts as induced, and not as a spin. Spin–orbit coupling is left out, and the functional describes the f moments of Pu badly, so what follows may be far from the truth.", "The chief couplings in meV, each with the first atom's number of such neighbours: Pu–Pu +42.8 (2 at 3.56 Å), +24.1 (2 at 3.56 Å), +16.8 (4 at 3.89 Å), +1.8 (4 at 5.50 Å), +0.12 (1 at 6.33 Å), +0.06 (2 at 6.33 Å), +0.01 (1 at 6.33 Å), +1.6 (2 at 6.55 Å), +0.4 (6 at 6.55 Å).", "All of one atom's couplings add up to: Pu +216 meV. The model fades them out between 7 and 14 Å, and each sum is of the faded ones, though the chief couplings are given whole. Pairs that the crystal's symmetry relates have different couplings in this order, which no Heisenberg model on a rigid lattice would give. One cause may be that the order strains the cell, so that the pairs' lengths differ from those listed by up to 0.03 Å. The couplings are therefore averaged for all but the magnons, and then add up to: Pu +216 meV.", "In the model this order is stable against every small turn, so no spiral, canting or other order lies lower.", "In a classical Monte Carlo (UppASD) it orders at 324 K, against 834 K in mean field. In one direction its order has next to no stiffness, since its layers or chains are hardly coupled or since couplings cancel, and a lone layer or chain of such spins never quite orders. So the Monte Carlo's figure is only an estimate: the temperature at which the order spreads across the finite sample that was simulated, or across one of its layers. Whether and where the real crystal orders would depend on its anisotropy and on quantum fluctuations, which are left out. The Curie–Weiss temperature is +834 K for these classical spins.", "Magnons, by UppASD's linear spin-wave theory without anisotropy: their band is 156 meV wide, and the stiffness D of ħω = Dq² is 105 meV Å², the geometric mean of three principal values that run from 12 to 370. That is an exchange stiffness A of 2.8 pJ/m.", "The remaining notes are on the crystal's structure and ground state.", "The ground state's moments on plutonium are the spins alone, without the orbital moments that spin–orbit coupling brings. The real moments on plutonium, and their order, may be quite different, or they may vanish.", "A distortion to a lower symmetry strains the crystal by up to 0.5% and shifts atoms by up to 0.02 Å, which is averaged out in the structure that is given."]}, "run_times": {"this_property": ["r²SCAN single point (24 atoms, 36 k-points, spin-polarised, light settings): 3.3 min on 16 vCPUs (Intel Xeon).", "r²SCAN single point with exchange couplings (24 atoms, 72 k-points, spin-polarised): 29 min on 16 vCPUs (Intel Xeon).", "UppASD, classical Heisenberg Monte Carlo temperature scan with the model's ground state and spin waves (8 spins and 740 couplings per cell, supercells of some thousands of spins): 78 s on 16 vCPUs (AMD EPYC).", "Together these used 8.9 vCPU-hours."]}}